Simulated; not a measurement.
{"formula": "ScZr2Ag", "space_group": "Cm", "property": "optical response and colour of a metal", "method": {"name": "r²SCAN", "program": "dft", "known_error": "In our tests on 21 metals, its reflectance near 633 nm missed the measured one by 4 percentage points in the median, but by 19 to 28 in copper, TiN and AuAl₂, and in an earlier test by 38 in VN."}, "notes": ["The spectrum is that of independent particles, without local fields or spin–orbit coupling. The free electrons' damping isn't calculated, but taken as 0.1 eV. The transitions between bands are smeared by 0.1 eV, and their lifetimes, which would smooth peaks and dips, are left out.", "A reflectance is a flat surface's at normal incidence, and the colour is that of its mirror reflection in daylight. They and ε are means over polarisations. The film is free-standing and has that mean ε, and the sunlight is AM1.5G. The sphere is far smaller than the wavelength, and a value for a range is a mean over photon energy.", "r²SCAN puts the filled d bands of Ag too high, so any transitions from them begin too low, in a true metal by some tenths of an eV.", "The lowest plasmon is taken as the first energy at which ε₁ rises through zero with an ε₂ under 2, or under 5 if that zero is sharp. The strongest peak of energy loss can lie far higher. Over 8 eV ε₁ often grazes zero, so the plasmon can be many eV wide, and another zero could have counted. Its energy hasn't been tested against measurement."], "structure": {"cell": {"a": 10.885, "b": 3.19, "c": 5.506, "beta": 114.8}, "sites": [["Sc", "2a", 0, 0, 0], ["Zr", "2a", 0.2193, 0, 0.6191], ["Zr", "2a", 0.4549, 0, 0.4699], ["Ag", "2a", 0.7301, 0, 0.0838]], "relaxed_in": "r²SCAN", "starting_structure": "a calculated one from the Alexandria database"}, "values": {"unscreened_plasma_energy_of_free_electrons_eV": 2.59, "least_unscreened_plasma_energy_over_polarisations_eV": 2.21, "polarisation_of_plasmon_and_onset": "in the direction in which the crystal conducts best", "lowest_plasmon_eV": 13.56, "interband_onset_eV": null, "reflectance_percent": {"450 nm": 57, "550 nm": 59, "633 nm": 60, "650 nm": 60}, "permittivity_at_633_nm": {"ε1": -3.8, "ε2": 25}, "interband_ε2": {"0.5 eV": 77, "0.75 eV": 50, "1 eV": 48, "1.25 eV": 34, "1.5 eV": 31, "2 eV": 24, "3 eV": 13, "5 eV": 5.4}, "plasmonic_quality_−ε1/ε2_at_633_nm": 0.16, "colour_CIELAB": {"L*": 81, "a*": 1, "b*": 2, "C*": 2}, "sunlight_absorbed_by_an_opaque_piece_percent": 39, "daylight_through_a_10_nm_film_percent": 21, "width_of_hyperbolic_range_eV": 0.0, "absorption_of_a_small_sphere_in_water_um2_per_um3": {"400 to 700 nm": 15, "700 to 1350 nm": 4.3}, "mean_interband_ε2_from_800_to_2500_nm": 46}, "ground_state": {"method": "r²SCAN", "program": "dft", "energy_above_hull_meV_per_atom": 109, "magnetic_order": "none"}, "notes_on_the_results": {"notes": ["The free electrons' plasma energy is 2.59 eV (2.9 along b, 2.6 at 12° from c and 2.2 at 13° from a). The plasmon is given for light polarised in the direction in which the crystal conducts best. With the transitions between bands, the lowest plasmon lies at 13.56 eV, where that polarisation's ε₁ rises through zero and ε₂, with the free electrons' part, is 0.63.", "For light polarised in the direction in which the crystal conducts best, the ε₂ of the transitions between bands is already over 1 at 0.3 eV, the lowest energy that is looked at, so no onset is given. A clear window, in which it stays under 1 just above the plasmon, is looked for only where the plasmon lies under 5 eV.", "At 633 nm, by axis, ε is −8.7 + 24i at 38° from a, −4.0 + 24i along b and 1.1 + 26i at 13° from c. Depending on the polarisation, the reflectance runs from 58 to 63%, a contrast of 5 points.", "The absorption of a small sphere of it in water has no strong, clear peak between 0.5 and 5 eV, but rises to 83 μm² per μm³ by 5 eV. The sphere's plasmon needs ε₁ near −3.5 and a small ε₂.", "From 0.3 eV, the lowest energy that is looked at, to 2.00 eV, ε₁ is negative for one polarisation and positive for another. But to count as hyperbolic it has to be larger in size than ε₂ in both, and no such range is 0.05 eV wide. Within that stretch it comes nearest at 1.01 eV, where ε is −13 + 46i along b and 12 + 41i along c."]}, "run_times": {"this_property": ["r²SCAN single point with independent-particle optics (4 atoms, 768 k-points, 384-point k-mesh for the optics, 69 bands, k·p interpolation between the k-points): 79 s on 4 vCPUs (Intel Xeon)."]}}